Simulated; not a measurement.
{"formula": "AgAlO2", "space_group": "R3m", "property": "band gap under pressure", "method": {"name": "r²SCAN, from cells of slightly less and more volume with the shape and atoms relaxed, at 0 K", "program": "dft", "known_error": "In our tests of r²SCAN on nine mostly stiff crystals without moments, the gap's dE/d ln V was on average 1.0 eV from the measured one and its dE/dP 7 meV per GPa, though a soft crystal's error per GPa can be many times that."}, "notes": ["The remaining notes are on the crystal's structure and ground state.", "r²SCAN puts Cu's and Ag's filled d levels too high, so such a compound's gap is typically 0.8 to 1.5 eV too narrow, and can close."], "caution": "Some of these results are doubtful; see the notes after them.", "structure": {"cell": {"a": 2.858, "c": 18.174}, "sites": [["Ag", "3a", 0, 0, 0], ["Al", "3a", 0, 0, 0.1627], ["O", "3a", 0, 0, 0.4405], ["O", "3a", 0, 0, 0.8809]], "relaxed_in": "r²SCAN", "starting_structure": "a calculated one from the Alexandria database"}, "values": {"gap_slope_with_pressure_meV_per_GPa": 18.0, "gap_slope_with_log_volume_eV": -3.05, "least_direct_gap_slope_with_log_volume_eV": -4.93, "hydrostatic_bulk_modulus_GPa": 170}, "ground_state": {"method": "r²SCAN", "program": "dft", "energy_above_hull_meV_per_atom": 80, "band_gap_eV": 1.57, "magnetic_order": "none"}, "notes_on_the_results": {"notes": ["With 2% less and more volume (steps of 0.02 in ln V), and the shape and atoms relaxed, the pressure changes by +3.55 and −3.23 GPa, which is a bulk modulus of 170 GPa. Each 1% of volume changes a by 0.34% and c by 0.31%.", "The r²SCAN gap changes by +62 meV when squeezed and by −60 meV when stretched, so dE/d ln V is −3.05 eV and dE/dP is 18.0 meV per GPa.", "The least direct gap changes by +100 meV when squeezed and by −98 meV when stretched, so its dE/d ln V is −4.93 eV and its dE/dP is 29.1 meV per GPa.", "A small strain leads to a lower energy, so the structure may be unstable, and these results are for it with its symmetry kept.", "The remaining notes are on the crystal's structure and ground state.", "The crystal lies 80 meV per atom above another structure of this formula, a measured one (COD 1509232) in space group P6_3/mmc."]}, "run_times": {"this_property": ["r²SCAN relaxation in a fixed cell, 5 runs (4 atoms, 968 k-points): from 10 s (1 step) to 21 s (4 steps) on 4 vCPUs (AMD EPYC), summing to 75 s.", "r²SCAN single point with band energies, 3 runs (4 atoms, 256 k-points, bands at 50 k-points): 5 to 7 s each on 4 vCPUs (AMD EPYC), summing to 18 s.", "Together these used 6.2 vCPU-minutes."]}}